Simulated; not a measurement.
{"formula": "LuYO2(O2)", "space_group": "Cm", "property": "surface energy and band edges", "of": {"face": "(0 1 0)", "termination": "LuYO4, with LuYO4 at 1.82 Å beneath it as cut"}, "method": {"name": "r²SCAN on a slab, with HSE06 for the band edges that are marked so", "program": "dft", "known_error": "In our tests on ten faces, ionisation energies were on average 0.4 eV off in HSE06 and 0.8 in r²SCAN, and up to 1.1 and 1.7 too low (MgO), and seven faces' affinities 0.3 and 0.4 eV off on average, and up to 0.9 and 1.2; the surface energy is untested."}, "notes": ["The band edges are the crystal's own, and leave out the face's states in the gap.", "The cut breaks 9.7 Lu–O (2.24 to 2.36 Å) and 9.7 Y–O (2.26 to 2.40 Å) bonds per nm², for the two new faces together.", "The slab is bare and stoichiometric. A learned potential (PET-OMat) chose its cut and starting positions, from which r²SCAN relaxed it, with its middle held. A reconstruction may have been missed.", "The remaining notes are on the crystal's structure and ground state.", "The gap in r²SCAN is typically 20 to 30% too narrow, by our tests."], "caution": "Some of these results are doubtful; see the notes after them.", "values": {"surface_energy_J_per_m2": 1.54, "ionisation_energy_eV": 4.79, "electron_affinity_eV": 0.42, "ionisation_energy_hse06_eV": 5.62, "electron_affinity_hse06_eV": -0.23, "gap_at_face_eV": 3.17, "filled_surface_states_above_valence_top_eV": 0.49, "empty_surface_states_below_conduction_bottom_eV": 0.71, "tensile_surface_stress_averaged_over_directions_N_per_m": 0.8, "outer_atoms_move_out_from_slab_middle_A": {"Lu": -0.2, "Y": -0.1, "O": {"least": -0.1, "greatest": 0.06}}}, "structure": {"cell": {"a": 6.77, "b": 3.65, "c": 6.103, "beta": 96.04}, "sites": [["Lu", "2a", 0, 0, 0], ["Y", "2a", 0.3635, 0, 0.457], ["O", "2a", 0.0346, 0, 0.3693], ["O", "2a", 0.327, 0, 0.0773], ["O", "2a", 0.5872, 0, 0.7842], ["O", "2a", 0.7745, 0, 0.6817]], "relaxed_in": "r²SCAN", "starting_structure": "a calculated one from the Alexandria database", "slab": {"atoms": 54, "thickness_A": 16.4, "surface_cell": {"a": 6.1, "b": 6.77, "gamma": 84.0}}}, "ground_state": {"method": "r²SCAN", "program": "dft", "energy_above_hull_meV_per_atom": 17, "magnetic_order": "none"}, "notes_on_the_results": {"notes": ["The lowest of the face's empty states lies only 1.13 eV under the vacuum level, and so may reach well outside the face."]}, "run_times": {"this_property": ["The learned potential PET-OMat, first guess at the structure, which DFT may not use (6 atoms): 8 s on 4 vCPUs (AMD EPYC).", "The learned potential PET-OMat, screening and relaxations of candidate slabs, 5 runs (at most 128 atoms): from 51 s (1 face) to 4.9 min (14 faces) on 16 vCPUs (AMD EPYC), summing to 10 min.", "r²SCAN single point, 8 runs (cell with vacuum): from 21 s (42 atoms, 18 k-points) to 5.8 min (84 atoms, 72 k-points) on 16 vCPUs (AMD EPYC), summing to 11 min.", "r²SCAN single point, 5 runs: from 11 s (6 atoms, 192 k-points) to 51 s (30 atoms, 24 k-points, cell with vacuum) on 4 vCPUs (AMD EPYC), summing to 2.1 min.", "r²SCAN single point, 5 runs (6 atoms): from 6 s (162 k-points) to 2.1 min (2,700 k-points) on 4 vCPUs, summing to 2.7 min.", "r²SCAN single point (36 atoms, 12 k-points, cell with vacuum): 23 s on 16 vCPUs (AMD EPYC).", "r²SCAN single point, 2 runs: 5 s (30 atoms, 135 k-points, cell with vacuum) and 5 s (12 atoms, 1,440 k-points) on one H100 GPU.", "r²SCAN relaxation in a fixed cell, 3 runs (cell with vacuum): from 53 s (36 atoms, 9 k-points, 6 steps) to 3.6 min (30 atoms, 60 k-points, 5 steps) on 4 vCPUs (Intel Xeon), summing to 6.3 min.", "r²SCAN relaxation in a fixed cell, 2 runs (cell with vacuum): 32 s (54 atoms, 9 k-points, 6 steps) and 73 s (42 atoms, 60 k-points, 7 steps) on 16 vCPUs (AMD EPYC).", "r²SCAN single point with band energies (54 atoms, 12 k-points, bands at 20 k-points, cell with vacuum): 50 s on 16 vCPUs (AMD EPYC).", "r²SCAN single point with band energies, 2 runs (6 atoms, bands at 1 k-point): 6 s (75 k-points) and 7 s (108 k-points) on 4 vCPUs (AMD EPYC).", "HSE06 single point with band energies (6 atoms, 75 k-points, bands at 8 k-points): 11 s on 16 vCPUs (AMD EPYC).", "HSE06 single point, 2 runs (cell with vacuum): 37 s (36 atoms, 4 k-points) and 2.1 min (30 atoms, 24 k-points) on 16 vCPUs (AMD EPYC).", "Together these used 8.0 vCPU-hours and 10 s of an H100.", "These runs were for 6 cuts of its faces together."]}}